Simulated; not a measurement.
{"material": "I4/mmm TiAl₃(112) on Fm-3m NiSi₂(110)", "family": "joints between two conductors", "design": {"substrate": "NiSi2", "film": "TiAl3", "fit": 1}, "method": "One abrupt interface between two stoichiometric slabs in vacuum, at 0 K, with the film strained to the substrate. Indices are on the axes of each space group's standard setting. Each crystal was relaxed beforehand in r²SCAN+rVV10 in VASP. The learned potential PET-MAD ranked its faces and endings, and with D3 chose the arrangement, and but for magnetic metals and some other magnets set the film's thinning and inner displacements and each slab's far face, which DFT holds as they are. r²SCAN+rVV10 in our DFT code (PAW, 480 eV, dipole correction) relaxed up to 6 Å on each side of the interface, and the same atoms of each slab alone, for up to three pairs of endings. The values are those of the pair with the highest work of separation less the cost of its two cuts, which is the potential's less what the bare slabs gain in DFT.", "check_against_measurements": {"summary": "The works were compared with published values for 30 pairs. The 6 pairs of solid elements, whose values rest on estimated surface energies, were 0.27 J/m² off (root mean square), but the 24 of a metal on a carbide, nitride or boride, mostly measured as liquid drops and then raised by 28% (the median by which the solid metals' calculated surface energies exceed their liquids' measured surface tensions), were 1.3 J/m² too high on average, and their differences hardly beat predicting none (1.15 against 1.26 J/m²). The work functions of 41 faces, nearly all of elements, were 0.31 eV off, and 0.11 eV too low on average. Works between other compounds, and the distance, are unchecked. About a fifth of the library was added after this comparison: most of its magnets, ordered alloys and semimetals, every crystal of over 24 atoms, and those with Pr, Nd or a noble gas.", "properties": {"work of separation": {"bar": "missed, with an error in a change of 1.18 J/m², against a bar of 0.45 and 1.44 for predicting no change", "least_change_taken_as_resolved": "1.45 J/m²"}, "contact potential": {"bar": "missed, with an error in a change of 0.41 eV, against a bar of 0.30 and 0.82 for predicting no change", "least_change_taken_as_resolved": "0.45 eV"}}}, "warnings": ["Nothing tests how far the two crystals would react in time, or whether this interface could be grown. Other faces, endings or oxygen contents can give very different values."], "substrate": {"formula": "NiSi2", "space_group": "Fm-3m", "lattice_lengths_A": [5.375, 5.375, 5.375], "face": "(110)", "cells_in_the_ending": 1, "outer_planes_before_relaxing": "NiSi₂, NiSi₂ at 1.9 Å", "on_the_relaxed_bare_face": "each element's outermost atom lies at a depth of 0.0 Å for Si and 0.1 Å for Ni", "bare_work_function_eV": 4.7}, "film": {"formula": "TiAl3", "space_group": "I4/mmm", "lattice_lengths_A": [3.816, 3.816, 8.548], "face": "(112)", "cells_in_the_ending": 1, "outer_planes_before_relaxing": "TiAl₃, TiAl₃ at 2.3 Å", "on_the_relaxed_bare_face": "each element's outermost atom lies at a depth of 0.0 Å for Al and 0.2 Å for Ti", "note": "The lattice lengths are the unstrained crystal's, and the bare levels the strained film's.", "bare_work_function_eV": 4.22}, "fit": "3 cells of TiAl₃(112) on 4 of NiSi₂(110), with [1-10] along [001], in 81.7 Å² and 156 atoms; the film is strained by +0.2% and −0.4% in the plane and +0.2% along its normal", "values": {"work_of_separation_J_per_m2": 2.72, "shortest_distance_across_A": 2.46, "contact_potential_eV": -0.48}, "standard_errors": {}, "definitions": {"work_of_separation_J_per_m2": "The energy to part the interface into two relaxed slabs, with the film still strained.", "shortest_distance_across_A": "The shortest distance between an atom of the substrate and one of the film.", "contact_potential_eV": "The film's work function less the substrate's, on the bare faces that join."}, "search": ["the learned potential PET-MAD, with D3's dispersion, relaxed 32 placings, and has a work of separation of 2.83 J/m² for this one", "NiSi₂ ends, before relaxing and in one cell of its face, in NiSi₂, NiSi₂ at 1.9 Å", "TiAl₃ ends, before relaxing and in one cell of its face, in TiAl₃, TiAl₃ at 2.3 Å"], "other_endings": [], "bonding": "shortest distance across 2.46 Å (Al–Ni, the film's atom first); contacts within 1.17 times their covalent radii and 0.7 Å of both atoms' shortest: Al–Ni 11.0 per nm² at 2.46–2.82 Å, Al–Si 7.3 per nm² at 2.49–2.71 Å, Ti–Si 9.8 per nm² at 2.57–3.06 Å", "structure": {"cell_A": [[0.0, 5.375, 0.0], [-15.201, 0.0, 0.0], [0.0, 0.0, 38.4]], "symbols": "Ni Si Si Ni Si Si Ni Si Si Ni Si Si Ni Si Si Ni Si Si Ni Si Si Ni Si Si Ni Si Si Ni Si Si Ni Si Si Ni Si Si Ni Si Si Ni Si Si Ni Si Si Ni Si Si Ni Si Si Ni Si Si Ni Si Si Ni Si Si Ni Si Si Ni Si Si Ni Si Si Ni Si Si Ni Si Si Ni Si Si Ni Si Si Ni Si Si Ti Al Al Al Ti Al Al Al Ti Al Al Al Ti Al Al Al Ti Al Al Al Ti Al Al Al Ti Al Al Al Ti Al Al Al Ti Al Al Al Ti Al Al Al Ti Al Al Al Ti Al Al Al Ti Al Al Al Ti Al Al Al Ti Al Al Al Ti Al Al Al Ti Al Al Al Ti Al Al Al", "substrate_atoms": 84, "positions_from_the_learned_potential_A": [[-11.4, 0.0, 6.8], [-9.5, 1.43, 6.69], [-9.5, 3.95, 6.69], [-9.5, 2.69, 8.74], [-11.4, 4.03, 8.59], [-11.4, 1.35, 8.59], [-11.4, 0.0, 10.53], [-9.5, 1.33, 10.54], [-9.5, 4.05, 10.54], [-9.5, 2.69, 12.42], [-11.4, 4.03, 12.42], [-11.4, 1.34, 12.42], [-11.4, 0.0, 14.26], [-9.48, 1.33, 14.29], [-9.48, 4.04, 14.29], [-9.47, 2.69, 16.14], [-11.4, 4.0, 16.09], [-11.41, 1.4, 16.08], [-11.41, 0.03, 17.83], [-9.65, 1.39, 18.04], [-9.67, 3.99, 18.05], [-7.6, 0.0, 6.8], [-5.7, 1.43, 6.69], [-5.7, 3.95, 6.69], [-5.7, 2.69, 8.74], [-7.6, 4.03, 8.59], [-7.6, 1.35, 8.59], [-7.6, 0.0, 10.53], [-5.7, 1.33, 10.54], [-5.7, 4.05, 10.54], [-5.7, 2.69, 12.42], [-7.6, 4.03, 12.42], [-7.6, 1.34, 12.42], [-7.59, 5.37, 14.34], [-5.7, 1.34, 14.32], [-5.7, 4.02, 14.33], [-5.72, 2.67, 16.2], [-7.6, 4.06, 16.32], [-7.6, 1.3, 16.32], [-7.7, 5.36, 18.29], [-5.67, 1.32, 18.16], [-5.68, 3.96, 18.18], [-3.8, 0.0, 6.8], [-1.9, 1.43, 6.69], [-1.9, 3.95, 6.69], [-1.9, 2.69, 8.74], [-3.8, 4.03, 8.59], [-3.8, 1.35, 8.59], [-3.8, 0.0, 10.53], [-1.9, 1.33, 10.54], [-1.9, 4.05, 10.54], [-1.9, 2.69, 12.42], [-3.8, 4.03, 12.42], [-3.8, 1.34, 12.42], [-3.8, 5.37, 14.3], [-1.9, 1.34, 14.31], [-1.9, 4.03, 14.32], [-1.88, 2.68, 16.18], [-3.8, 3.98, 16.2], [-3.79, 1.34, 16.22], [-3.78, 5.32, 17.99], [-1.91, 1.34, 18.14], [-1.88, 3.96, 18.16], [-15.2, 0.0, 6.8], [-13.3, 1.43, 6.69], [-13.3, 3.95, 6.69], [-13.3, 2.69, 8.74], [-15.2, 4.03, 8.59], [-15.2, 1.35, 8.59], [-0.0, 0.0, 10.53], [-13.3, 1.33, 10.54], [-13.3, 4.05, 10.54], [-13.3, 2.69, 12.42], [-15.2, 4.03, 12.42], [0.0, 1.34, 12.42], [-0.01, 5.37, 14.32], [-13.32, 1.33, 14.29], [-13.32, 4.05, 14.28], [-13.34, 2.7, 16.13], [-0.0, 4.07, 16.29], [-15.2, 1.32, 16.28], [-15.11, 0.03, 18.21], [-13.16, 1.42, 18.06], [-13.16, 4.01, 18.05], [-9.26, 5.27, 31.6], [-9.07, 2.58, 31.71], [-6.66, 3.96, 31.65], [-6.66, 1.2, 31.65], [-10.67, 2.58, 29.41], [-10.71, 5.27, 29.34], [-8.15, 1.24, 29.38], [-8.15, 3.93, 29.38], [-7.07, 5.27, 27.1], [-7.07, 2.58, 27.1], [-9.6, 3.93, 27.1], [-9.6, 1.24, 27.1], [-8.51, 2.58, 24.81], [-8.51, 5.27, 24.81], [-11.04, 1.24, 24.81], [-11.04, 3.93, 24.81], [-9.96, 5.27, 22.49], [-10.01, 2.58, 22.52], [-7.41, 3.92, 22.59], [-7.41, 1.25, 22.6], [-6.28, 2.59, 20.34], [-6.42, 5.28, 20.38], [-8.8, 1.26, 20.37], [-8.79, 3.9, 20.36], [-14.32, 5.27, 31.6], [-14.14, 2.58, 31.71], [-11.72, 3.96, 31.65], [-11.72, 1.2, 31.65], [-0.54, 2.58, 29.41], [-0.57, 5.27, 29.34], [-13.22, 1.24, 29.38], [-13.22, 3.93, 29.38], [-12.13, 5.27, 27.1], [-12.14, 2.58, 27.1], [-14.67, 3.93, 27.1], [-14.67, 1.24, 27.1], [-13.58, 2.58, 24.81], [-13.58, 5.27, 24.81], [-0.91, 1.24, 24.81], [-0.91, 3.93, 24.81], [-15.03, 5.26, 22.55], [-15.06, 2.58, 22.61], [-12.49, 3.92, 22.5], [-12.49, 1.23, 22.5], [-11.36, 2.53, 20.0], [-11.47, 5.23, 20.25], [-14.09, 1.26, 20.36], [-14.11, 3.9, 20.34], [-4.19, 5.27, 31.6], [-4.0, 2.58, 31.71], [-1.59, 3.96, 31.65], [-1.59, 1.2, 31.65], [-5.6, 2.58, 29.41], [-5.64, 5.27, 29.34], [-3.08, 1.24, 29.38], [-3.08, 3.93, 29.38], [-2.0, 5.27, 27.1], [-2.0, 2.58, 27.1], [-4.53, 3.93, 27.1], [-4.53, 1.24, 27.1], [-3.44, 2.58, 24.81], [-3.45, 5.27, 24.81], [-5.97, 1.24, 24.81], [-5.97, 3.93, 24.81], [-4.89, 5.28, 22.51], [-4.87, 2.59, 22.58], [-2.39, 3.92, 22.55], [-2.39, 1.24, 22.55], [-1.3, 2.58, 20.33], [-1.38, 5.28, 20.37], [-3.84, 1.27, 20.21], [-3.84, 3.93, 20.2]], "relaxed_positions_A": [[-11.4, 0.0, 6.8], [-9.5, 1.43, 6.69], [-9.5, 3.95, 6.69], [-9.5, 2.69, 8.74], [-11.4, 4.03, 8.59], [-11.4, 1.35, 8.59], [-11.4, 0.0, 10.53], [-9.5, 1.33, 10.54], [-9.5, 4.05, 10.54], [-9.5, 2.69, 12.42], [-11.4, 4.03, 12.42], [-11.4, 1.34, 12.42], [-11.4, 0.0, 14.27], [-9.48, 1.35, 14.31], [-9.48, 4.03, 14.31], [-9.45, 2.7, 16.18], [-11.4, 4.01, 16.12], [-11.41, 1.41, 16.09], [-11.41, 0.05, 17.86], [-9.65, 1.41, 18.1], [-9.67, 4.0, 18.09], [-7.6, 0.0, 6.8], [-5.7, 1.43, 6.69], [-5.7, 3.95, 6.69], [-5.7, 2.69, 8.74], [-7.6, 4.03, 8.59], [-7.6, 1.35, 8.59], [-7.6, 0.0, 10.53], [-5.7, 1.33, 10.54], [-5.7, 4.05, 10.54], [-5.7, 2.69, 12.42], [-7.6, 4.03, 12.42], [-7.6, 1.34, 12.42], [-7.59, 5.37, 14.33], [-5.71, 1.35, 14.33], [-5.71, 4.01, 14.34], [-5.73, 2.67, 16.22], [-7.59, 4.08, 16.34], [-7.6, 1.28, 16.34], [-7.71, 5.37, 18.35], [-5.67, 1.33, 18.18], [-5.69, 3.96, 18.19], [-3.8, 0.0, 6.8], [-1.9, 1.43, 6.69], [-1.9, 3.95, 6.69], [-1.9, 2.69, 8.74], [-3.8, 4.03, 8.59], [-3.8, 1.35, 8.59], [-3.8, 0.0, 10.53], [-1.9, 1.33, 10.54], [-1.9, 4.05, 10.54], [-1.9, 2.69, 12.42], [-3.8, 4.03, 12.42], [-3.8, 1.34, 12.42], [-3.81, 5.37, 14.32], [-1.9, 1.35, 14.33], [-1.9, 4.02, 14.33], [-1.88, 2.67, 16.21], [-3.81, 3.98, 16.22], [-3.8, 1.35, 16.23], [-3.8, 5.33, 18.02], [-1.93, 1.32, 18.17], [-1.91, 3.98, 18.18], [-15.2, 0.0, 6.8], [-13.3, 1.43, 6.69], [-13.3, 3.95, 6.69], [-13.3, 2.69, 8.74], [-15.2, 4.03, 8.59], [-15.2, 1.35, 8.59], [-0.0, 0.0, 10.53], [-13.3, 1.33, 10.54], [-13.3, 4.05, 10.54], [-13.3, 2.69, 12.42], [-15.2, 4.03, 12.42], [0.0, 1.34, 12.42], [-0.02, 5.38, 14.31], [-13.33, 1.35, 14.31], [-13.33, 4.04, 14.3], [-13.35, 2.71, 16.16], [-0.01, 4.09, 16.3], [-15.2, 1.3, 16.29], [-15.11, 0.02, 18.27], [-13.17, 1.43, 18.1], [-13.16, 4.01, 18.09], [-9.23, 5.28, 31.66], [-9.04, 2.59, 31.78], [-6.63, 3.97, 31.72], [-6.63, 1.21, 31.72], [-10.64, 2.59, 29.47], [-10.68, 5.28, 29.41], [-8.12, 1.25, 29.45], [-8.12, 3.94, 29.45], [-7.04, 5.28, 27.16], [-7.04, 2.59, 27.16], [-9.57, 3.93, 27.17], [-9.57, 1.25, 27.16], [-8.48, 2.59, 24.88], [-8.48, 5.28, 24.88], [-11.01, 1.25, 24.88], [-11.01, 3.93, 24.88], [-9.94, 5.27, 22.56], [-10.02, 2.58, 22.59], [-7.39, 3.93, 22.65], [-7.38, 1.25, 22.66], [-6.3, 2.6, 20.33], [-6.42, 5.28, 20.44], [-8.82, 1.25, 20.45], [-8.83, 3.91, 20.43], [-14.3, 5.28, 31.66], [-14.11, 2.59, 31.78], [-11.69, 3.97, 31.72], [-11.69, 1.21, 31.72], [-0.51, 2.59, 29.47], [-0.54, 5.28, 29.41], [-13.19, 1.25, 29.45], [-13.19, 3.94, 29.45], [-12.1, 5.28, 27.16], [-12.11, 2.59, 27.16], [-14.64, 3.93, 27.17], [-14.64, 1.25, 27.16], [-13.55, 2.59, 24.88], [-13.55, 5.28, 24.88], [-0.88, 1.25, 24.88], [-0.88, 3.93, 24.88], [-15.0, 5.27, 22.61], [-15.08, 2.58, 22.66], [-12.47, 3.92, 22.6], [-12.46, 1.23, 22.59], [-11.36, 2.53, 20.06], [-11.49, 5.23, 20.32], [-14.05, 1.26, 20.42], [-14.05, 3.91, 20.41], [-4.16, 5.28, 31.66], [-3.97, 2.59, 31.78], [-1.56, 3.97, 31.72], [-1.56, 1.21, 31.72], [-5.58, 2.59, 29.47], [-5.61, 5.28, 29.41], [-3.05, 1.25, 29.45], [-3.05, 3.94, 29.45], [-1.97, 5.28, 27.16], [-1.97, 2.59, 27.16], [-4.5, 3.93, 27.17], [-4.5, 1.25, 27.16], [-3.41, 2.59, 24.88], [-3.42, 5.28, 24.88], [-5.95, 1.25, 24.88], [-5.95, 3.93, 24.88], [-4.85, 5.28, 22.57], [-4.87, 2.6, 22.6], [-2.36, 3.93, 22.6], [-2.36, 1.25, 22.6], [-1.26, 2.59, 20.32], [-1.34, 5.29, 20.41], [-3.83, 1.27, 20.24], [-3.83, 3.95, 20.24]], "largest_force_eV_per_A": 0.014}, "run_times": ["structure search with the learned potential PET-MAD and D3 (156 atoms): 248 s on 16 vCPUs (AMD EPYC).", "r²SCAN+rVV10 relaxation of a slab in our DFT code, 3 runs (72 to 156 atoms): 80 to 449 s each on 16 vCPUs (AMD EPYC).", "r²SCAN+rVV10 single point of a slab in our DFT code, 3 runs (72 to 156 atoms): 43 to 152 s each on 16 vCPUs (AMD EPYC, Intel Xeon)."]}